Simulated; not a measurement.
{"formula": "SnTe", "space_group": "Pnma", "property": "one free layer's structure and bands, and the energy to peel it off the crystal", "method": {"name": "r²SCAN+rVV10, with HSE06 for the gap that is marked so", "program": "dft", "known_error": "In our tests its exfoliation energies lay within the wide scatter of measurements for three crystals and 35% under the one measurement for a fourth, the gaps of 11 monolayers were on average a fifth narrower than tunnelling spectra give on a substrate (which itself narrows them), and the ionisation energies of three dichalcogenides were within 0.15 eV of the usual values on a substrate, so that with the narrow gaps their affinities came out 0.4 to 0.6 eV too large, while wide-gap BN's ionisation energy was 1.5 eV too small. Those tests were all without HSE06."}, "notes": ["X lies along the layer's a, and Y along its b.", "The layer's other figures leave out spin–orbit coupling.", "The layer was relaxed with about 14 Å of vacuum between its images, keeping its symmetry, and wasn't tested for distortions or unstable vibrations. Its cell is converged to about 0.3% by its stress, with any steps made between relaxations in fixed cells.", "The space group and the ground state are the bulk crystal's, as are the sizes of the errors in the later notes, though their warnings about the method hold for the layer too."], "caution": "Some of these results are doubtful; see the notes after them.", "structure": {"free_layer": {"layer_group_in_its_standard_setting": "pm2_1n", "cell": {"a": 4.498, "b": 4.604, "gamma": 90.0}, "columns": ["element", "x", "y", "height_Å"], "atoms": [["Sn", 0.0, 0.0239, -1.369], ["Sn", 0.5, 0.5239, 1.369], ["Te", 0.5, 0.4761, -1.515], ["Te", 0.0, 0.9761, 1.515]], "relaxed_in": "r²SCAN+rVV10"}, "bulk_crystal": {"cell": {"a": 12.255, "b": 4.429, "c": 4.748}, "sites": [["Sn", "4c", 0.12, 0.25, 0.0922], ["Te", "4c", 0.358, 0.25, 0.0112]], "relaxed_in": "r²SCAN+rVV10", "starting_structure": "a calculated one from the Open Quantum Materials Database"}}, "values": {"exfoliation_energy_meV_per_Å2": 28.1, "exfoliation_energy_meV_per_atom": 148, "layer_band_gap_eV": 0.92, "layer_gap_is_direct": null, "layer_least_direct_gap_eV": 0.94, "layer_least_direct_gap_at": "a point 0.8 of the way from Γ to Y", "layer_band_gap_hse06_eV": 1.11, "layer_band_gap_with_spin_orbit_eV": 0.77, "layer_ionisation_energy_eV": 4.21, "layer_electron_affinity_eV": 3.29, "layer_magnetic_order": "none", "layer_thickness_between_outermost_nuclei_Å": 3.03, "layer_strain_when_freed_percent": {"least": -3.0, "greatest": 1.6}, "layer_spacing_in_the_crystal_Å": 6.13, "shortest_contact_between_layers_Å": 3.72}, "ground_state": {"method": "r²SCAN+rVV10", "program": "dft", "energy_above_hull_meV_per_atom": 13, "magnetic_order": "none"}, "notes_on_the_results": {"notes": ["The layer's gap comes out indirect, with its valence top at a point 0.8 of the way from Γ to Y and its conduction bottom at a point 0.8 of the way from Γ to X, but by under 0.1 eV, too little for the method to settle.", "In HSE06, by the DFT code, at the same positions and without spin–orbit coupling, the layer's gap is 1.11 eV, direct or nearly so. The crystal's gap in HSE06 is 0.47 eV.", "In the DFT code's r²SCAN+rVV10, the layer's gap is 0.77 eV with spin–orbit coupling and 0.92 eV without.", "The shortest contact between the crystal's layers is Sn–Te, which may be partly a chemical bond, unlike those in the van der Waals crystals of our tests.", "The remaining notes are on the crystal's structure and ground state.", "The crystal lies 13 meV per atom above another structure of this formula, a measured one (COD 4031692) in space group Fm-3m.", "In r²SCAN+rVV10, a gap as narrow as this crystal's is often half the real one, or less."]}, "run_times": {"this_property": ["r²SCAN+rVV10 single point, 8 runs: from 9 s (4 atoms, 32 k-points, cell with vacuum) to 29 s (8 atoms, 147 k-points) on 4 vCPUs (AMD EPYC), summing to 2.2 min.", "r²SCAN+rVV10 single point (8 atoms, 147 k-points): 9 s on 16 vCPUs (AMD EPYC).", "r²SCAN+rVV10 relaxation in a fixed cell, 6 runs (4 atoms, 49 k-points, cell with vacuum): from 20 s (2 steps) to 64 s (6 steps) on 4 vCPUs (AMD EPYC), summing to 4.3 min.", "r²SCAN+rVV10 single point with band energies, 12 runs (4 atoms, 49 k-points, cell with vacuum): from 14 s (bands at 20 k-points) to 35 s (bands at 98 k-points) on 4 vCPUs (AMD EPYC), summing to 4.4 min.", "HSE06 single point with band energies, 4 runs: from 2.0 min (8 atoms, 72 k-points, bands at 9 k-points) to 5.3 min (8 atoms, 72 k-points, bands at 10 k-points) on 16 vCPUs, summing to 14 min.", "r²SCAN+rVV10+SOC single point with band energies, 2 runs (4 atoms, 32 k-points, cell with vacuum): 19 s (bands at 16 k-points) and 43 s (with a search for the band edges) on 16 vCPUs (AMD EPYC).", "Together these used 4.7 vCPU-hours."]}}